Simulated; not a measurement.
{"formula": "La3Rh4Pb13", "space_group": "Pm-3n", "property": "relaxed structure and formation energy", "method": {"name": "r²SCAN", "program": "dft", "known_error": "On alloys and other crystals with few anions or none in our tests, it missed measured formation enthalpies by 0.05 eV per atom and volumes by 1.5% on average. Its competing phases and elements may have used any of our builds. Put on one zero, their energies agreed within 0.13 meV per atom in nine of ten, but about one magnetic run in fifty ended in another state."}, "notes": ["A learned potential took the relaxation's first steps, and DFT finished it. No distortion of lower symmetry was looked for, except any that an order of spins or orbitals brings, so the crystal may be unstable against one.", "The values with spin–orbit coupling rest on a further run, with no atom moved. All the others leave it out.", "The hull is built from a list of measured and predicted phases of these elements, in the same method. Most of those were relaxed by a learned potential and then loosely by DFT, which in a few left the potential's cell as it was.", "In our tests the cohesive energies of 22 transition metals missed by 0.4 eV per atom on average, and a compound carries its elements' errors in proportion.", "Without spin–orbit coupling, which lowers free atoms of Tl, Pb, Bi and Po, the cohesive energy is too high.", "The states at the Fermi level are averaged over about 0.1 eV.", "A label such as Pb1 counts that element's sites, in the structure's order.", "The formation energy is relative to double hcp La, fcc Rh and fcc Pb.", "Our list of phases has no other structure of this formula, so none was compared."], "structure": {"cell": {"a": 10.115}, "sites": [["La", "6c", 0.25, 0, 0.5], ["Rh", "8e", 0.25, 0.25, 0.25], ["Pb", "2a", 0, 0, 0], ["Pb", "24k", 0, 0.1552, 0.3064]], "relaxed_in": "r²SCAN", "before_relaxation": {"source": "a calculated one from the Materials Project", "space_group": "Pm-3n", "cell": {"a": 10.118}, "sites": [["La", "6c", 0.25, 0, 0.5], ["Rh", "8e", 0.25, 0.25, 0.25], ["Pb", "2a", 0, 0, 0], ["Pb", "24k", 0, 0.1552, 0.3064]]}}, "values": {"formation_energy_eV_per_atom": -0.44, "energy_above_hull_meV_per_atom": 0, "cohesive_energy_eV_per_atom": 3.95, "band_gap_eV": 0.0, "states_at_fermi_level_per_eV_per_atom": 0.37, "unenhanced_sommerfeld_coefficient_mJ_per_K2_per_mol_of_atoms": 0.88, "density_g_per_cm3": 11.3, "volume_Å3_per_atom": 25.87, "magnetic_order": "none", "formation_energy_with_spin_orbit_eV_per_atom": -0.44, "band_gap_with_spin_orbit_eV": 0.0, "states_at_fermi_level_with_spin_orbit_per_eV_per_atom": 0.39, "dimensions_of_bonding": 3, "is_polar": false, "nearest_neighbours_Å": {"Rh–Pb": 2.76, "Pb–Pb": 3.14, "La–Pb": 3.53}, "neighbours": {"La": "12 Pb (4 at 3.53 and 8 at 3.56 Å) and 4 Rh at 3.58 Å", "Rh": "6 Pb at 2.76 Å and 3 La at 3.58 Å", "Pb1": "12 Pb at 3.47 Å [icosahedron]", "Pb2": "2 Rh at 2.76 Å (132° apart), 4 Pb (1 at 3.14, 2 at 3.37 and 1 at 3.47 Å) and 3 La (1 at 3.53 and 2 at 3.56 Å)"}, "lowest_mixture_of_other_formulas": [{"formula": "La2Rh3Pb5", "space_group": "Cmc2_1", "share_of_atoms": 0.462, "formation_energy_eV_per_atom": -0.549, "structure_is_from": "Alexandria"}, {"formula": "RhPb4", "space_group": "P3_121", "share_of_atoms": 0.308, "formation_energy_eV_per_atom": -0.097, "structure_is_by_analogy": true}, {"formula": "LaPb3", "space_group": "Pm-3m", "share_of_atoms": 0.231, "formation_energy_eV_per_atom": -0.549, "structure_is_from": "the Materials Project"}], "energy_above_that_mixture_meV_per_atom": -30}, "measured": ["Measured: band gap 0 eV (Pr3Rh4Sn13 type, cP40, a metal, no gap)."], "notes_on_the_results": {"notes": ["The relaxed crystal is itself among the listed phases, one from the Materials Project, and the Materials Project or the COD lists a sample in its space group.", "No lower state came from starting with parallel spins.", "With spin–orbit coupling it has no gap, as the last band that the electrons could fill and the next overlap by at least 0.11 eV. Without it there is none, as they overlap by at least 0.37 eV. The two overlaps come from different k-points, so a change in them needn't all be the coupling's. With so many states at the Fermi level, that doesn't mean that it is near a gap."]}, "run_times": {"relaxation_and_ground_state": ["The learned potential PET-MAD, first guess at the structure, which DFT may not use (40 atoms): 15 s on 4 vCPUs (AMD EPYC).", "r²SCAN single point, 3 runs (40 atoms, spin-polarised): from 17 s (32 k-points, light settings) to 20 s (3×3×3 k-mesh) on 16 vCPUs (Intel Xeon), summing to 55 s.", "r²SCAN single point (40 atoms, 32 k-points, light settings): 25 s on 4 vCPUs (Intel Xeon).", "r²SCAN relaxation, 2 runs (40 atoms): 17 s (5×5×5 k-mesh, 2 steps) and 25 s (54 k-points, 4 steps) on 16 vCPUs.", "r²SCAN single point with band energies (40 atoms, 54 k-points, bands at 19 k-points): 37 s on 16 vCPUs (Intel Xeon).", "r²SCAN single point with density of states (40 atoms, 3×3×3 k-mesh, 6×6×6 k-mesh for the density of states): 24 s on 16 vCPUs (Intel Xeon).", "r²SCAN+SOC single point with density of states (40 atoms, 3×3×3 k-mesh, 6×6×6 k-mesh for the density of states): 30 min on 16 vCPUs (Intel Xeon).", "r²SCAN+SOC single point with band energies (40 atoms, 3×3×3 k-mesh, bands at 7 k-points): 60 s on 16 vCPUs (Intel Xeon).", "Together these used 9.1 vCPU-hours."]}}